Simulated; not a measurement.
{"material": "amorphous SiO₂/largely crystalline HfO₂ with an oxide layer of 75% P and 25% La", "family": "dipole layers between amorphous silica and largely crystalline hafnia", "design": {"dopant": "La", "codopant": "P", "share": 75}, "added_cations_1e14_per_cm2": {"La": 1.81, "P": 5.44}, "method": "Learned potentials made this structure. NEP89 quenched the two films, and PET-MAD relaxed them, and then, with every mass set to 25 u, melted the middle of the stack at 5000 K, held it at 3200 K for 4.5 ps, cooled it to 1400 K in 9 ps and then to 100 K, and relaxed it. r²SCAN at 500 eV (PAW, Γ point, dipole correction) then relaxed it for up to 12 steps, towards 0.12 eV/Å. Atoms tagged 0 stayed where the potentials put them, and those tagged 2 moved as one body. The undoped stacks' and crystalline oxides' values were calculated beforehand in the DFT code, with the same PAW files. A threshold shift is the vacuum step of a blank, which is the same stack with a layer of HfO₂, less this stack's. In trials with P alone, no chain of bonds joined the silica to the hafnia in 3 of 16 cells. The shift of such a cell is that of two separate faces with the oxide between them, and not of a bonded gate stack.", "check_against_measurements": "This method missed its check: for six elements, differences between mean shifts were 0.32 V off, where 0.25 was allowed and predicting no change gives 0.44. That supports a large change's direction, and not its size. The other quantities are unchecked. No measured shift was compared for P.", "limits": "There is no silicon channel, gate metal or fixed charge, and the layer was put at the interface by hand. The potentials have no explicit long-range electrostatics. PET-MAD's energies favour large dipoles more than r²SCAN's do, so it probably exaggerates differences between layers. The slab's free faces can set its gap. The melt's height is fixed by an assumed volume for each oxide, which the added thickness mostly repeats.", "note": "This is one small glass. Its step scatters from glass to glass by 0.6 to 1.2 V, depending on the layer, so only the mean of many is a prediction. A state's shares are as the DFT code divides it among the atoms, and another division would give other shares.", "zero_of_the_shifts": "The blank only adds HfO₂ to HfO₂, which should shift nothing, yet its vacuum step lies 0.26 ± 0.05 V from that of the stack with no layer, for an unknown cause. So the zero of these shifts is unsure by about that much, and those from the blank were mostly more negative than the measured ones.", "threshold_shift_of_all_cells_V": {"mean": -0.51, "standard_error": 0.103, "cells": 127, "mean_from_the_stack_with_no_layer": -0.246}, "r2SCAN": {"vacuum_step_hafnia_less_silica_eV": -0.458, "slab_gap_eV": 4.323, "highest_filled_state_shares": {"O": 0.95, "Si": 0.0, "Hf": 0.04, "La": 0.0, "P": 0.0}, "lowest_empty_state_shares": {"O": 0.39, "Si": 0.0, "Hf": 0.6, "La": 0.01, "P": 0.0}, "threshold_shift_V": -1.168, "largest_force_left_eV_per_angstrom": 0.103, "dopants": {"La": {"effective_coordination_number": 5.05, "oxygen_bond_angstrom": 2.418, "share_of_its_oxygens_on_Si": 0.1, "share_of_its_oxygens_on_Hf": 0.4}, "P": {"effective_coordination_number": 3.9, "oxygen_bond_angstrom": 1.536, "share_of_its_oxygens_on_Si": 0.26, "share_of_its_oxygens_on_Hf": 0.43}}, "Si_O_Si_bridges": 43, "oxygens_on_one_Si": 10, "O_O_bonds": 0}, "structure_from_the_learned_potentials": {"cell_angstrom": [10.5, 10.5, 30.0], "elements": "O Si O O O O O O O O O O O Si Si Si O O Si Si O O O O Si Si O Si Si O Si O Si O O O O Si O Si Si O O O Si O O O O O Si O O O O O O O Si O Si O Si O O Si Si Si Si O O O O Hf O O O Hf O O O Hf O O Hf O O Hf Hf O O Hf O O O O Hf O O O O Hf Hf O Hf O Hf Hf O Hf O O O Hf O O Hf O O Hf O O O Hf Hf O Hf O O O O Hf Hf O O Hf O O O O O Hf O O La P O P O O P O O O O P O O O O O O La O O O P O O P", "tags": "10011000111011110011001000001110011011000111110101101001111000011100110012112122211122112221111112212122222121121222112122112111221221122111222111111111111111111111111111", "positions_angstrom": [[8.277, 8.708, 16.588], [8.002, 7.991, 5.968], [7.133, 3.147, 7.339], [7.845, 6.67, 9.489], [10.333, 4.287, 12.509], [8.863, 3.274, 5.431], [6.727, 7.056, 5.581], [1.797, 2.548, 8.418], [7.586, 8.662, 12.065], [7.419, 3.569, 11.969], [2.145, 1.532, 15.094], [3.029, 1.208, 6.504], [10.463, 7.362, 16.527], [6.611, 9.901, 11.663], [0.257, 2.751, 12.134], [2.774, 2.336, 13.87], [7.755, 9.486, 5.306], [6.931, 1.698, 5.082], [4.802, 4.251, 11.042], [2.438, 8.53, 10.509], [6.109, 5.636, 7.714], [7.339, 0.576, 7.442], [0.138, 2.722, 10.5], [2.779, 5.827, 8.319], [5.842, 5.8, 6.127], [6.678, 1.872, 8.209], [9.803, 2.257, 7.887], [6.895, 0.259, 5.884], [4.888, 9.169, 9.403], [7.21, 6.023, 12.58], [0.361, 5.759, 12.099], [10.271, 7.116, 8.099], [10.006, 3.238, 6.568], [1.166, 9.172, 11.346], [6.3, 0.747, 14.525], [5.298, 10.439, 5.886], [5.772, 5.202, 10.178], [6.803, 2.286, 11.145], [10.113, 4.796, 7.014], [2.876, 5.554, 6.72], [8.895, 7.682, 8.757], [7.337, 2.1, 9.651], [9.784, 1.763, 12.92], [6.193, 9.877, 10.095], [8.207, 7.307, 12.752], [1.808, 2.437, 12.561], [8.03, 8.326, 7.552], [3.284, 4.473, 10.596], [1.516, 6.285, 6.135], [10.312, 9.421, 17.919], [0.401, 9.443, 9.88], [4.183, 9.732, 8.051], [7.221, 0.903, 11.91], [0.881, 2.665, 5.919], [4.234, 6.1, 5.996], [9.425, 8.796, 9.805], [3.003, 7.038, 10.699], [3.768, 9.415, 10.545], [2.447, 5.717, 9.934], [3.01, 3.944, 6.526], [10.464, 6.344, 6.675], [6.355, 4.455, 5.312], [4.367, 0.51, 7.089], [1.453, 6.171, 13.207], [1.62, 8.674, 9.084], [6.281, 6.32, 9.145], [2.219, 2.569, 6.838], [7.271, 3.165, 5.726], [0.389, 2.02, 9.081], [5.344, 7.638, 9.186], [9.401, 7.14, 5.669], [5.075, 1.674, 7.992], [0.339, 6.86, 21.285], [9.181, 10.027, 24.49], [5.618, 6.284, 19.264], [8.282, 7.663, 14.345], [5.681, 8.564, 23.097], [8.816, 6.162, 20.818], [2.181, 0.787, 22.91], [2.182, 3.312, 23.098], [7.432, 0.821, 24.866], [0.433, 5.797, 17.992], [3.439, 6.949, 15.607], [3.164, 3.831, 14.325], [7.43, 7.445, 23.387], [3.93, 6.071, 24.858], [7.384, 4.704, 20.554], [2.334, 1.192, 17.053], [2.182, 10.029, 24.492], [3.932, 8.879, 24.918], [9.179, 0.781, 22.907], [5.746, 1.151, 20.755], [9.152, 6.289, 18.87], [4.05, 7.015, 21.234], [5.315, 9.894, 12.663], [7.365, 7.337, 21.282], [5.439, 5.349, 20.95], [3.932, 0.821, 24.862], [2.182, 8.562, 23.099], [6.143, 9.873, 20.231], [5.682, 6.038, 22.905], [2.14, 6.136, 20.689], [3.931, 2.196, 23.391], [9.181, 3.307, 23.102], [5.681, 4.78, 24.487], [7.428, 3.631, 24.917], [3.93, 7.448, 23.388], [2.313, 2.771, 20.221], [7.43, 8.879, 24.913], [4.088, 8.645, 16.258], [3.902, 1.952, 21.221], [0.433, 3.628, 24.917], [0.054, 9.902, 20.534], [5.682, 10.03, 24.49], [9.183, 8.558, 23.099], [0.429, 6.069, 24.867], [9.534, 1.018, 20.765], [1.673, 7.179, 18.959], [9.185, 6.031, 22.906], [1.516, 9.441, 19.225], [2.176, 6.036, 22.908], [3.932, 3.63, 24.916], [1.273, 5.025, 16.383], [2.341, 5.525, 14.866], [0.431, 7.442, 23.392], [5.295, 3.814, 17.086], [5.04, 8.306, 19.784], [2.512, 9.702, 17.199], [0.432, 8.878, 24.918], [7.431, 6.072, 24.858], [5.602, 2.335, 19.044], [2.181, 4.78, 24.49], [7.43, 2.194, 23.392], [1.892, 1.012, 19.137], [1.269, 4.615, 19.63], [0.432, 2.193, 23.391], [5.681, 3.313, 23.096], [3.29, 9.177, 20.018], [4.066, 10.009, 14.769], [0.5, 2.268, 21.218], [5.684, 0.787, 22.91], [9.181, 4.779, 24.49], [0.429, 0.819, 24.862], [9.249, 1.783, 18.926], [8.686, 0.956, 14.632], [9.937, 8.791, 16.596], [8.478, 2.198, 16.59], [5.0, 0.325, 13.906], [7.365, 6.387, 16.309], [5.087, 8.526, 17.874], [7.414, 7.735, 15.674], [5.226, 4.628, 12.605], [9.6, 4.008, 17.841], [3.598, 4.5, 20.73], [10.179, 9.705, 15.412], [4.696, 2.652, 17.819], [6.093, 8.367, 15.355], [0.436, 2.012, 17.055], [4.423, 1.388, 16.985], [5.229, 2.681, 10.953], [4.172, 1.538, 13.378], [3.217, 2.973, 18.286], [7.225, 4.848, 17.982], [7.055, 4.189, 14.385], [9.625, 6.851, 12.16], [7.551, 1.776, 21.252], [9.596, 2.483, 17.593], [0.923, 5.65, 10.534], [0.341, 0.446, 9.385], [6.753, 4.583, 13.015]]}, "structure_after_r2SCAN": {"cell_angstrom": [10.5, 10.5, 30.0], "elements": "O Si O O O O O O O O O O O Si Si Si O O Si Si O O O O Si Si O Si Si O Si O Si O O O O Si O Si Si O O O Si O O O O O Si O O O O O O O Si O Si O Si O O Si Si Si Si O O O O Hf O O O Hf O O O Hf O O Hf O O Hf Hf O O Hf O O O O Hf O O O O Hf Hf O Hf O Hf Hf O Hf O O O Hf O O Hf O O Hf O O O Hf Hf O Hf O O O O Hf Hf O O Hf O O O O O Hf O O La P O P O O P O O O O P O O O O O O La O O O P O O P", "tags": "10011000111011110011001000001110011011000111110101101001111000011100110012112122211122112221111112212122222121121222112122112111221221122111222111111111111111111111111111", "positions_angstrom": [[8.059, 8.694, 16.53], [8.002, 7.991, 5.968], [7.133, 3.147, 7.339], [7.85, 6.66, 9.479], [10.276, 4.399, 12.469], [8.863, 3.274, 5.431], [6.727, 7.056, 5.581], [1.797, 2.548, 8.418], [7.475, 8.706, 12.026], [7.442, 3.636, 11.861], [2.017, 1.745, 15.018], [3.029, 1.208, 6.504], [10.25, 7.381, 16.407], [6.56, 9.993, 11.653], [0.206, 2.864, 12.094], [2.703, 2.516, 13.805], [7.755, 9.486, 5.306], [6.931, 1.698, 5.082], [4.787, 4.254, 11.027], [2.428, 8.542, 10.5], [6.109, 5.636, 7.714], [7.339, 0.576, 7.442], [0.083, 2.825, 10.457], [2.779, 5.827, 8.319], [5.842, 5.8, 6.127], [6.678, 1.872, 8.209], [9.803, 2.257, 7.887], [6.895, 0.259, 5.884], [4.888, 9.193, 9.409], [7.147, 6.057, 12.492], [0.291, 5.871, 12.049], [10.271, 7.116, 8.099], [10.006, 3.238, 6.568], [1.156, 9.16, 11.35], [6.217, 0.896, 14.493], [5.298, 10.439, 5.886], [5.726, 5.234, 10.163], [6.824, 2.326, 11.104], [10.113, 4.796, 7.014], [2.876, 5.554, 6.72], [8.895, 7.682, 8.757], [7.378, 2.106, 9.624], [9.741, 1.881, 12.888], [6.16, 9.969, 10.076], [8.115, 7.358, 12.702], [1.765, 2.567, 12.475], [8.03, 8.326, 7.552], [3.258, 4.488, 10.613], [1.516, 6.285, 6.135], [10.095, 9.445, 17.791], [0.39, 9.47, 9.898], [4.183, 9.732, 8.051], [7.24, 0.962, 11.896], [0.881, 2.665, 5.919], [4.234, 6.1, 5.996], [9.418, 8.817, 9.784], [3.013, 7.057, 10.673], [3.757, 9.426, 10.538], [2.435, 5.733, 9.935], [3.01, 3.944, 6.526], [10.464, 6.344, 6.675], [6.355, 4.455, 5.312], [4.367, 0.51, 7.089], [1.357, 6.339, 13.148], [1.607, 8.72, 9.076], [6.28, 6.335, 9.143], [2.219, 2.569, 6.838], [7.271, 3.165, 5.726], [0.38, 2.05, 9.092], [5.381, 7.676, 9.187], [9.401, 7.14, 5.669], [5.075, 1.674, 7.992], [0.079, 6.821, 21.175], [8.916, 9.95, 24.374], [5.341, 6.27, 19.113], [8.128, 7.653, 14.297], [5.416, 8.487, 22.981], [8.568, 6.13, 20.691], [1.916, 0.71, 22.794], [1.917, 3.235, 22.982], [7.167, 0.744, 24.75], [0.215, 5.821, 17.9], [3.275, 7.082, 15.531], [3.072, 4.026, 14.22], [7.166, 7.368, 23.27], [3.665, 5.994, 24.742], [7.136, 4.684, 20.376], [2.052, 1.248, 16.949], [1.917, 9.952, 24.375], [3.668, 8.802, 24.802], [8.914, 0.704, 22.791], [5.486, 1.113, 20.651], [8.911, 6.284, 18.748], [3.801, 7.01, 21.106], [5.244, 10.079, 12.608], [7.084, 7.268, 21.15], [5.201, 5.34, 20.807], [3.667, 0.744, 24.745], [1.917, 8.485, 22.983], [5.917, 9.852, 20.115], [5.417, 5.961, 22.789], [1.9, 6.123, 20.597], [3.666, 2.119, 23.275], [8.916, 3.23, 22.986], [5.417, 4.704, 24.371], [7.163, 3.554, 24.8], [3.665, 7.37, 23.272], [2.054, 2.769, 20.143], [7.165, 8.802, 24.797], [3.92, 8.789, 16.139], [3.623, 1.899, 21.1], [0.168, 3.551, 24.8], [-0.176, 9.873, 20.423], [5.417, 9.953, 24.374], [8.918, 8.481, 22.982], [0.164, 5.992, 24.75], [9.272, 0.97, 20.664], [1.43, 7.198, 18.879], [8.92, 5.954, 22.79], [1.281, 9.456, 19.099], [1.911, 5.958, 22.792], [3.667, 3.554, 24.8], [1.102, 5.07, 16.303], [2.179, 5.655, 14.827], [0.166, 7.365, 23.276], [5.035, 3.797, 16.975], [4.806, 8.298, 19.65], [2.281, 9.776, 17.047], [0.167, 8.801, 24.802], [7.166, 5.995, 24.742], [5.344, 2.353, 18.962], [1.916, 4.702, 24.374], [7.165, 2.117, 23.276], [1.561, 1.063, 18.982], [1.038, 4.621, 19.544], [0.167, 2.116, 23.274], [5.416, 3.236, 22.98], [3.074, 9.223, 19.86], [3.942, 10.179, 14.669], [0.235, 2.223, 21.115], [5.419, 0.71, 22.793], [8.917, 4.702, 24.374], [0.164, 0.742, 24.746], [9.054, 1.754, 18.826], [8.63, 1.182, 14.662], [9.704, 8.803, 16.479], [8.058, 2.39, 16.636], [4.918, 0.498, 13.861], [7.054, 6.418, 16.195], [4.892, 8.594, 17.753], [7.193, 7.768, 15.577], [5.237, 4.592, 12.587], [9.48, 3.997, 17.79], [3.366, 4.48, 20.642], [9.912, 9.717, 15.286], [4.441, 2.65, 17.737], [5.916, 8.46, 15.208], [-0.006, 1.895, 16.744], [4.159, 1.377, 16.926], [5.246, 2.696, 10.88], [4.117, 1.733, 13.342], [2.964, 2.991, 18.2], [6.996, 4.812, 17.829], [7.147, 4.194, 14.292], [9.537, 6.943, 12.086], [7.287, 1.737, 21.135], [9.31, 2.498, 17.512], [0.898, 5.73, 10.502], [0.335, 0.49, 9.458], [6.774, 4.606, 12.944]]}, "run_times": ["melt and quench of 2 cells with the learned potential PET-MAD, 64 runs (170 atoms): 2,454 to 5,757 s each on 4 vCPUs (AMD EPYC, Intel Xeon).", "r²SCAN relaxation, 128 runs (170 atoms): 108 to 1,222 s each on 16 vCPUs (AMD EPYC, Intel Xeon).", "HSE06 single point, 4 runs (170 atoms): 408 to 921 s each on 16 vCPUs (AMD EPYC, Intel Xeon)."]}